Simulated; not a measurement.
{"formula": "Nb2Co2Pt", "space_group": "P4/mbm", "property": "magnetic ordering temperature, exchange couplings and magnons", "method": {"name": "r²SCAN linear response, with a classical Monte Carlo", "program": "The DFT code and UppASD 6.0.2"}, "notes": ["The spins are turned slightly, with all the electrons free to relax, and the energy is mapped on E = −Σ J e·e over pairs of unit vectors, so a positive J favours parallel spins.", "The Curie–Weiss temperature is much rougher than an ordering temperature, and can have the wrong sign where couplings compete.", "A coupling's neighbours are the number of such pairs that an atom of its first site has, on average.", "The values leave out spin–orbit coupling.", "The remaining notes are on the crystal's structure and ground state.", "r²SCAN puts the magnetic metals Cr, Fe and Co too low in energy beside many of their compounds, so one that has been made can seem unstable, most of all where that element is among its competing phases.", "r²SCAN can give a metal moments that are too large, or that the real one lacks, and can choose the wrong order."], "caution": "Some of these results are doubtful; see the notes after them.", "structure": {"cell": {"a": 6.866, "c": 3}, "sites": [["Nb", "4g", 0.1726, 0.6726, 0], ["Co", "4h", 0.3713, 0.8713, 0.5], ["Pt", "2b", 0, 0, 0.5]], "relaxed_in": "r²SCAN", "starting_structure": "a calculated one from the Open Quantum Materials Database"}, "values": {"neel_temperature_K": 169, "mean_field_temperature_K": 258, "curie_weiss_temperature_K": 81, "model_keeps_the_order": true, "magnon_bandwidth_meV": 289, "fastest_magnon_speed_km_per_s": 60, "mean_spins_by_hirshfeld_partitioning_μB": {"Co": 0.69}, "chief_couplings": [{"pair": "Co–Co", "distance_Å": 2.5, "neighbours": 1, "spins": "parallel", "J_meV": -6.9}, {"pair": "Co–Co", "distance_Å": 3.0, "neighbours": 2, "spins": "parallel", "J_meV": 15.0}, {"pair": "Co–Co", "distance_Å": 3.82, "neighbours": 4, "spins": "opposed", "J_meV": -1.3}, {"pair": "Co–Co", "distance_Å": 3.91, "neighbours": 2, "spins": "parallel", "J_meV": 0.42}, {"pair": "Co–Co", "distance_Å": 4.85, "neighbours": 8, "spins": "opposed", "J_meV": -2.7}, {"pair": "Co–Co", "distance_Å": 6.0, "neighbours": 2, "spins": "parallel", "J_meV": 8.3}, {"pair": "Co–Co", "distance_Å": 6.92, "neighbours": 8, "spins": "opposed", "J_meV": -0.43}, {"pair": "Co–Co", "distance_Å": 7.21, "neighbours": 1, "spins": "parallel", "J_meV": 1.7}]}, "ground_state": {"method": "r²SCAN", "program": "dft", "energy_above_hull_meV_per_atom": 21, "magnetic_order": "antiferromagnetic"}, "notes_on_the_results": {"notes": ["The state that began with all its spins parallel has moments of quite other sizes, and lies 11 meV per spin above this order in r²SCAN, which is far less than in the model. So its spins don't follow the model, and none of these values can be relied on.", "In this calculation it is a metal. The spins of Co are given the atoms' own moments, by Hirshfeld's partitioning, since the DFT code's figure for the moment that turns with each is much smaller, or of the other sign. The magnons depend on that choice, and are rough.", "All of one atom's couplings add up to: Co +66.8 meV. In such a sum each counts as positive where it favours this order. The model fades them out between 12 and 24 Å, and each sum is of the faded ones, though the chief couplings are given whole. In the model, parallel spins lie 23 meV per spin above this order, with the structure held.", "In the model this order is stable against every small turn, so no spiral, canting or other order lies lower.", "Moments this small change their size as they turn, which the model leaves out, so the temperatures may be wrong by a factor of two or more.", "The magnons are from linear spin-wave theory without anisotropy. The long waves' speed in the slowest direction couldn't be settled. The higher magnons would be broadened by the electrons' spin flips. The model holds these small moments at a fixed size, so its magnons may be far off.", "The response is on a k-mesh of 784 points, with a smearing of 0.1 eV.", "A metal's distant couplings converge slowly. In our test on 142 metals of up to 16 atoms, by the force theorem, a k-mesh 1.5 times as fine, with the couplings faded out by 36 Å, changed the mean-field temperature by a median 1%. It changed those stiffnesses and magnon speeds that we would give as values by a median 3%, and one in ten by over 14%, and it reversed the order's stability against small turns in 9 of the metals."]}, "run_times": {"this_property": ["r²SCAN single point (10 atoms, 108 k-points, spin-polarised, light settings): 18 s on 4 vCPUs (AMD EPYC).", "r²SCAN single point with exchange couplings (10 atoms, 784 k-points, spin-polarised): 15 min on 16 vCPUs (Intel Xeon).", "UppASD, classical Heisenberg Monte Carlo temperature scan with the model's ground state and spin waves (4 spins and 3,258 couplings per cell, supercells of some thousands of spins): 5.0 min on 4 vCPUs (AMD EPYC).", "Together these used 4.3 vCPU-hours."]}}